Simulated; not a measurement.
{"formula": "Nb5Ge2As", "space_group": "I4/mcm", "property": "relaxed structure and formation energy", "method": {"name": "r²SCAN", "program": "dft", "known_error": "On alloys and other crystals with few anions or none in our tests, it missed measured formation enthalpies by 0.05 eV per atom and volumes by 1.5% on average. Its competing phases and elements may have used any of our builds. Put on one zero, their energies agreed within 0.13 meV per atom in nine of ten, but about one magnetic run in fifty ended in another state."}, "notes": ["A learned potential took the relaxation's first steps, and DFT finished it. No distortion of lower symmetry was looked for, except any that an order of spins or orbitals brings, so the crystal may be unstable against one.", "The hull is built from a list of measured and predicted phases of these elements, in the same method. Most of those were relaxed by a learned potential and then loosely by DFT, which in a few left the potential's cell as it was.", "In our tests the cohesive energies of 22 transition metals missed by 0.4 eV per atom on average, and a compound carries its elements' errors in proportion.", "The states at the Fermi level are averaged over about 0.1 eV.", "A label such as Nb1 counts that element's sites, in the structure's order.", "The formation energy is relative to bcc Nb, diamond Ge and black As (not its usual form).", "Our list of phases has no other structure of this formula, so none was compared."], "values": {"formation_energy_eV_per_atom": -0.56, "energy_above_hull_meV_per_atom": 36, "cohesive_energy_eV_per_atom": 5.91, "band_gap_eV": 0.0, "states_at_fermi_level_per_eV_per_atom": 0.51, "unenhanced_sommerfeld_coefficient_mJ_per_K2_per_mol_of_atoms": 1.21, "density_g_per_cm3": 8.5, "volume_Å3_per_atom": 16.72, "magnetic_order": "none", "dimensions_of_bonding": 3, "is_polar": false, "nearest_neighbours_Å": {"Ge–Ge": 2.55, "Nb–Ge": 2.6, "Nb–As": 2.76}, "neighbours": {"Nb1": "4 Ge at 2.60 Å, 2 As at 3.01 Å and 8 Nb at 3.10 Å", "Nb2": "3 Ge (1 at 2.65 and 2 at 2.70 Å), 2 As at 2.76 Å and 10 Nb at 2.88 to 3.54 Å", "Ge": "1 Ge at 2.55 Å and 8 Nb (2 at 2.60, 2 at 2.65 and 4 at 2.70 Å)", "As": "10 Nb (8 at 2.76 and 2 at 3.01 Å)"}, "lowest_mixture_of_other_formulas": [{"formula": "Nb5Ge3", "space_group": "I4/mcm", "share_of_atoms": 0.667, "formation_energy_eV_per_atom": -0.555, "structure_is_from": "Alexandria"}, {"formula": "Nb2As", "space_group": "Pnnm", "share_of_atoms": 0.25, "formation_energy_eV_per_atom": -0.64, "structure_is_by_analogy": true}, {"formula": "NbAs", "space_group": "I4_1md", "share_of_atoms": 0.083, "formation_energy_eV_per_atom": -0.792, "structure_is_from": "the Materials Project"}], "energy_above_that_mixture_meV_per_atom": 36}, "structure": {"cell": {"a": 6.671, "c": 12.024}, "sites": [["Nb", "4c", 0, 0, 0], ["Nb", "16l", 0.162, 0.662, 0.1521], ["Ge", "8h", 0.3649, 0.8649, 0], ["As", "4a", 0, 0, 0.25]], "relaxed_in": "r²SCAN", "before_relaxation": {"source": "a calculated one from the Alexandria database", "space_group": "I4/mcm", "cell": {"a": 6.711, "c": 12.094}, "sites": [["Nb", "4c", 0, 0, 0], ["Nb", "16l", 0.1622, 0.6622, 0.1527], ["Ge", "8h", 0.3645, 0.8645, 0], ["As", "4a", 0, 0, 0.25]]}}, "notes_on_the_results": {"notes": ["No lower state came from starting with parallel spins."]}, "run_times": {"relaxation_and_ground_state": ["The learned potential PET-MAD, first guess at the structure, which DFT may not use (16 atoms): 18 s on 4 vCPUs (AMD EPYC).", "r²SCAN single point, 5 runs (16 atoms): from 13 s (32 k-points, spin-polarised) to 31 s (392 k-points) on 4 vCPUs (Intel Xeon), summing to 1.8 min.", "r²SCAN relaxation (16 atoms, 147 k-points, 5 steps): 9 s on 16 vCPUs (AMD EPYC).", "r²SCAN single point with band energies (16 atoms, 200 k-points, bands at 90 k-points): 10 s on 16 vCPUs (AMD EPYC).", "Together these used 13 vCPU-minutes."]}}